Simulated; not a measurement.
{"formula": "Ba2CdUO6", "space_group": "Fm-3m", "property": "relaxed structure and formation energy", "method": {"name": "r²SCAN", "program": "dft", "known_error": "On compounds of Pa to Cm in our tests, with or without rVV10, it missed over 50 measured formation enthalpies by 0.07 to 0.08 eV per atom and 147 volumes by 2.2% on average."}, "notes": ["The values with spin–orbit coupling rest on a further run, with no atom moved. All the others leave it out. With Pa to Cm we haven't tested the coupling's effect on the formation energy against measurement, and it can differ much between functionals and between programs.", "The hull is built from a list of measured and predicted phases of these elements, in the same method. Most of those were relaxed by a learned potential and then loosely by DFT, which in a few left the potential's cell as it was.", "In our tests the cohesive energies of Th to Cm missed by up to 1 eV per atom.", "The formation energy is relative to bcc Ba, hcp Cd, α-U and O₂ molecules.", "A real form can lie above another if it is made at high pressure or temperature. DFT can also misrank two forms, as r²SCAN puts rutile above anatase, and hcp Co above bcc.", "Uranium has no stable isotope, so this crystal is radioactive.", "Where empty 5f levels set the gap, that in r²SCAN can be far narrower than a hybrid functional's, and we haven't tested it against measurement.", "With spin–orbit coupling a gap in r²SCAN is usually too narrow, so it needn't be nearer the real one than the gap without."], "caution": "Some of these results are doubtful; see the notes after them.", "structure": {"cell": {"a": 8.651}, "sites": [["Ba", "8c", 0.25, 0.25, 0.25], ["Cd", "4a", 0, 0, 0], ["U", "4b", 0.5, 0.5, 0.5], ["O", "24e", 0.2606, 0, 0]], "relaxed_in": "r²SCAN", "before_relaxation": {"source": "a calculated one from the Materials Project", "space_group": "Fm-3m", "cell": {"a": 8.755}, "sites": [["Ba", "8c", 0.25, 0.25, 0.25], ["Cd", "4a", 0, 0, 0], ["U", "4b", 0.5, 0.5, 0.5], ["O", "24e", 0.2618, 0, 0]]}}, "values": {"formation_energy_eV_per_atom": -2.953, "energy_above_hull_meV_per_atom": 20, "cohesive_energy_eV_per_atom": 5.72, "band_gap_eV": 2.03, "gap_is_direct": true, "least_direct_gap_eV": 2.03, "density_g_per_cm3": 7.4, "volume_Å3_per_atom": 16.19, "magnetic_order": "none", "formation_energy_with_spin_orbit_eV_per_atom": -2.98, "band_gap_with_spin_orbit_eV": 1.7, "least_direct_gap_with_spin_orbit_eV": 1.71, "dimensions_of_bonding": 3, "is_polar": false, "nearest_neighbours_Å": {"U–O": 2.07, "Cd–O": 2.25, "Ba–O": 3.06}, "neighbours": {"Ba": "12 O at 3.06 Å [BaO₁₂ cuboctahedron]", "Cd": "6 O at 2.25 Å [CdO₆ octahedron]", "U": "6 O at 2.07 Å [UO₆ octahedron]", "O": "1 U at 2.07 Å, 1 Cd at 2.25 Å and 4 Ba at 3.06 Å"}, "shortest_distances_of_other_pairs_Å": {"Ba–Cd": 3.75, "Ba–U": 3.75}, "lowest_mixture_of_other_formulas": [{"formula": "Ba2UO5", "space_group": "C2/c", "share_of_atoms": 0.8, "formation_energy_eV_per_atom": -3.374, "structure_is_from": "Alexandria"}, {"formula": "CdO", "space_group": "Fm-3m", "share_of_atoms": 0.2, "formation_energy_eV_per_atom": -1.257, "structure_is_from": "the Materials Project"}], "energy_above_that_mixture_meV_per_atom": -3}, "notes_on_the_results": {"notes": ["A learned potential took the relaxation's first steps, and DFT finished it. Its relaxation looked for no distortion of lower symmetry, except any that an order of spins or orbitals brings. A separate calculation of its harmonic phonons, in the same method, gave an imaginary mode. That may mean that the crystal would distort at 0 K. These values are for the structure as given.", "Through its 12 O, Ba shares faces with 6 Ba, 4 Cd and 4 U, and corners with 12 Ba. Through its 6 O, Cd shares faces with 8 Ba, and corners with 6 U. Through its 6 O, U shares faces with 8 Ba, and corners with 6 Cd.", "The crystal lies 20 meV per atom above another structure of this formula, one from OQMD in space group C2/m. That structure has a formation energy of −2.973 eV per atom and 16.1 Å³ per atom, and is listed with 10 atoms in its primitive cell. On its own mesh of k-points, that structure's gap is 2.0 eV in r²SCAN.", "The relaxed crystal is itself among the listed phases, one from the Materials Project, and the Materials Project or the COD lists a sample in its space group.", "No moments survive from a start with parallel spins.", "The band gap is direct, at L."]}, "run_times": {"relaxation_and_ground_state": ["r²SCAN single point, 3 runs (10 atoms): from 4 s (6×6×6 k-mesh) to 11 s (4×4×4 k-mesh, spin-polarised) on 4 vCPUs (AMD EPYC), summing to 19 s.", "r²SCAN relaxation (10 atoms, 4×4×4 k-mesh, 4 steps): 7 s on 4 vCPUs (AMD EPYC).", "r²SCAN single point with band energies, 3 runs (10 atoms, 4×4×4 k-mesh): from 6 s (bands at 37 k-points) to 7 s (bands at 22 k-points) on 4 vCPUs (AMD EPYC), summing to 20 s.", "r²SCAN+SOC single point with band energies (10 atoms, 4×4×4 k-mesh, bands at 8 k-points): 31 s on 4 vCPUs (AMD EPYC).", "r²SCAN+SOC single point with band energies (10 atoms, 4×4×4 k-mesh, with a search for the band edges over many further k-points): 28 s on 16 vCPUs (AMD EPYC).", "Together these used 13 vCPU-minutes."]}}